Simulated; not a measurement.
{"formula": "In4Se3", "space_group": "Pnnm", "property": "the elastic constants, and the bulk, shear and Young's moduli, in HSE06+D3", "method": {"name": "small strains in HSE06, starting from the crystal as relaxed in HSE06+D3", "program": "dft", "run_in": "HSE06+D3", "as_run": ["The DFT code strained the relaxed crystal in HSE06+D3. Its stresses are corrected for a coarse k-mesh by runs of r²SCAN+rVV10."], "by_quantity": ["bulk modulus: HSE06+D3, Hill's mean"], "in_general": "The crystal is relaxed in HSE06, with D3 dispersion if its ground state is in HSE06+D3 or has layers, chains or molecules, and strained slightly along each independent direction, in its magnetic order. Each cell's atoms are relaxed on a coarse k-mesh, and r²SCAN's change of stress on a fine one corrects for that, except in magnetic, correlated or nearly gapless insulators. The moduli are Hill's means at 0 K. The DFT code relaxes the crystal and each strained cell's atoms, and gives the stresses. Our own scripts combine them and fit the constants.", "caveats": ["Those differ slightly, which adds to the error of any difference between the runs, and can by itself fail a check."]}, "notes": ["The DFT code strained the relaxed crystal in HSE06+D3. Its stresses are corrected for a coarse k-mesh by runs of r²SCAN+rVV10."], "structure": {"cell": {"a": 12.188, "b": 14.928, "c": 4.072}, "sites": [["In", "4g", 0.0244, 0.1842, 0], ["In", "4g", 0.1006, 0.4232, 0], ["In", "4g", 0.1432, 0.0275, 0], ["In", "4g", 0.1595, 0.7075, 0], ["Se", "4g", 0.3427, 0.4173, 0], ["Se", "4g", 0.3501, 0.0912, 0], ["Se", "4g", 0.3606, 0.7684, 0]], "relaxed_in": "HSE06+D3", "starting_structure": "a calculated one from the Materials Project"}, "values": {"bulk_modulus_in_HSE06+D3_in_GPa": 38, "shear_modulus_in_HSE06+D3_in_GPa": 21, "Young's_modulus_in_HSE06+D3_in_GPa": 53}, "notes_on_the_results": {"notes": ["Elastic constants in GPa (atoms relaxed under strains of about 1%, x along a and y in the plane of a and b): C₁₁ = 73.3, C₁₂ = 20.0, C₁₃ = 24.5, C₂₂ = 45.3, C₂₃ = 36.8, C₃₃ = 74.0, C₄₄ = 34.4, C₅₅ = 20.4, C₆₆ = 22.1.", "A polycrystal, by Hill's mean: bulk modulus 38.1 GPa, shear modulus 21.0 GPa, Young's modulus 53.2 GPa, Poisson's ratio 0.27.", "Held at HSE06+D3's lattice and not its own, and with its atoms relaxed, r²SCAN+rVV10 gives a bulk modulus of 45.0 GPa and a shear modulus of 21.1 GPa."]}, "run_times": {"this_calculation": ["r²SCAN+rVV10 relaxation in a fixed cell for the elastic constants, 7 runs (28 atoms, 280 k-points): from 7.1 min (6 steps) to 11 min (7 steps) on 16 vCPUs (AMD EPYC), summing to 59 min.", "HSE06+D3 relaxation in a fixed cell for the elastic constants, 6 runs (28 atoms, 4 k-points): from 33 s (5 steps) to 52 s (6 steps) on 16 vCPUs (AMD EPYC), summing to 4.2 min.", "r²SCAN+rVV10 single point for the elastic constants, 6 runs (28 atoms, 4 k-points): 12 s each on 4 vCPUs (AMD EPYC), summing to 72 s.", "r²SCAN+rVV10 single point for the elastic constants, 6 runs (28 atoms, 280 k-points): 68 to 94 s each on 16 vCPUs (AMD EPYC), summing to 8.1 min.", "Together these used 19 vCPU-hours."]}}